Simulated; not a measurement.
{"formula": "ErMo6Se8", "space_group": "R-3", "property": "plasma frequency and Fermi velocity", "method": {"name": "r²SCAN", "program": "Our DFT code and BoltzTraP2 26.3.1", "known_error": "In our tests on 28 metals, its plasma frequencies missed the measured ones by 13% in the median and were mostly too high, most of all in the magnets Fe and FeSn, at 1.7 and 2.6 times the measured."}, "notes": ["BoltzTraP2 interpolated the bands from 342 irreducible k-points. The sums over the Fermi surface are at 300 K, without spin–orbit coupling. The plasma frequency is Drude's, unscreened. All electrons are taken to have one mean free path λ, which isn't calculated. Correlations that make electrons heavier are left out.", "The remaining notes are on the crystal's structure and ground state.", "Er is calculated as trivalent, with its 4f electrons held in the core, so their moment and levels are left out. Its PAW file is pslibrary's, regenerated with an added f projector that was set by agreement with VASP."], "structure": {"cell": {"a": 9.497, "c": 11.773}, "sites": [["Er", "3a", 0, 0, 0], ["Mo", "18f", 0.0179, 0.1698, 0.4059], ["Se", "6c", 0, 0, 0.2357], ["Se", "18f", 0.0064, 0.6262, 0.7483]], "relaxed_in": "r²SCAN", "starting_structure": "a calculated one from the Materials Project"}, "values": {"plasma_frequency_eV": 1.25, "rms_fermi_velocity_1e5_m_per_s": 1.54, "resistivity_times_mean_free_path_1e-16_ohm_m2": 51.4, "lowest_plasma_frequency_eV": 0.86, "highest_plasma_frequency_eV": 1.79, "resistivity_times_mean_free_path_along_best_axis_1e-16_ohm_m2": 25.4, "resistivity_times_mean_free_path_along_worst_axis_1e-16_ohm_m2": 105}, "ground_state": {"method": "r²SCAN", "program": "our DFT code", "energy_above_hull_meV_per_atom": 22, "magnetic_order_without_4f_moments": "none"}, "notes_on_the_results": {"notes": ["The plasma frequency is 0.86 eV in the ab plane and 1.79 along c, with a root mean square of 1.25. On their own k-mesh, these sums have 0.52 states per eV and atom at the Fermi level.", "The resistivity times λ is 105 × 10⁻¹⁶ Ω m² in the ab plane and 25.4 along c, with a harmonic mean of 51.4.", "The remaining notes are on the crystal's structure and ground state.", "The ground state's Fermi level lies about 0.2 eV below a gap of about 1.0 eV, with 1 hole between them for every 15 atoms."]}, "run_times": {"this_property": ["Our DFT code, r²SCAN single point with band energies, 5 runs (15 atoms, 175 k-points): from 12 s (bands at 46 k-points) to 48 s (bands at 320 k-points) on 16 vCPUs (AMD EPYC), summing to 2.8 min.", "BoltzTraP2, band interpolation and Boltzmann transport, 3 runs (15 atoms, 2 bands): from 2 s (46 irreducible k-points) to 2 s (342 irreducible k-points) on 4 vCPUs (AMD EPYC), summing to 6 s.", "Together these used 46 vCPU-minutes."]}}